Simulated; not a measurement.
{"series": "Impurities in place of O in the middle of the oxide, in a stack of amorphous HfO₂ between Pt(111) electrodes, by the element", "what_changes": "the element", "about": "These values are gathered from the members' own records, and the series may have further members that aren't given here. A pair of members is compared in the methods that have both. The methods disagree on it if two put it in opposite orders, each by more than any stated margin, and it's otherwise too close to tell if one is within that margin. Signs are counted likewise. A percentage is null where the mean size is within the margin. Agreement between methods doesn't show that they're right.", "quantities": [{"quantity": "the formation energy at the electrode's Fermi level, with atoms from their elements, in eV", "methods_and_checks": ["Plane-wave PAW DFT, with waves that fade out about a cutoff of 510 eV and end at 561, a shifted 2×2×1 k-mesh and 0.2 eV of Gaussian smearing, extrapolated to none. The meta-GGA r²SCAN relaxed all the atoms, and so did the screened hybrid HSE06 for a defect that was put over 3.5 Å into the oxide. The other values, with the meta-GGA LAK's and the GGA PBEsol's, are single points on r²SCAN's structures. Each functional's last run had a search for lower electronic states, and a free spin unless a note says otherwise. A hybrid gives the oxide the widest gap of these, and is the least suited to the metal. Against 10 measured barriers for electrons, in stacks with stoichiometric interfaces, HSE06 was 1.34 eV off on average (42% of their size), mostly too low. That failed our check, as it did no better between like cases than predicting no change. Against 8 measured barriers for electrons, in stacks with oxidised interfaces, HSE06 was 0.80 eV off on average (25% of their size), mostly too low. That failed our check, as it did no better between like cases than predicting no change. A defect's shift of the barrier had the measured sign in 9 of 9 cases in HSE06, as a median over sites, though 7 of those medians were under 0.1 eV. No formation energy or size of a shift was checked. The cell is neutral, so any charge on the defect comes from the electrodes, whose Fermi level sets it. Every value is for this cell's 9.9 × 10¹³ defects per cm², with no correction to a lone defect. Inside the oxide that density favours smaller charges, lowers a positive defect's levels and raises a negative one's. No value has vibrations or temperature. The site lies 8.9 Å from the electrode's outer plane at interface 1, in the amorphous HfO₂, where O173 had four Hf."], "members": [{"member": "F", "note": "Its charge state is +1 in HSE06, LAK and r²SCAN. In HSE06 and r²SCAN the bonding also changed over 5 Å from the defect (5 bonds), which is particular to this model, and the bands' shifts include that dipole. Atoms there moved by up to 1.0 Å, so in another cell the energy could differ by half an eV or more. With a free spin HSE06 makes a false magnet of this electrode (0.46 μB on its average atom), so its values here have no spin. With a free spin LAK makes a false magnet of this electrode (0.43 μB on its average atom), so its values here have no spin.", "HSE06": -1.02, "LAK": -1.09, "r²SCAN": -0.99}, {"member": "N", "note": "Its charge state is −1 in HSE06, LAK and r²SCAN. In HSE06 the bonding also changed over 5 Å from the defect (Pt12–O203, O78–Hf200, Hf85–O94 and O94–Hf151), which is particular to this model, and the bands' shifts include that dipole. Atoms there moved by up to 0.7 Å, so in another cell the energy could differ by half an eV or more. With a free spin HSE06 makes a false magnet of this electrode (0.46 μB on its average atom), which its values here include. With a free spin LAK makes a false magnet of this electrode (0.43 μB on its average atom), which its values here include. In HSE06 the spins of far atoms differ from the clean stack's, which adds noise to that energy.", "HSE06": 4.66, "LAK": 4.79, "r²SCAN": 4.63}], "agreement": {"margin": 0.05, "all methods": {"on_each_member's_sign": {"agree": 2, "disagree": 0}, "on_each_pair's_order": {"agree": 1, "disagree": 0}}, "LAK against HSE06": {"on_each_member's_sign": {"agree": 2, "disagree": 0}, "on_each_pair's_order": {"agree": 1, "disagree": 0}, "mean_difference": 0.03, "mean_absolute_difference_as_percent_of_the_mean_size": 3.5, "mean_absolute_difference_in_changes_between_members_as_percent_of_their_mean_size": 3.5}, "r²SCAN against HSE06": {"on_each_member's_sign": {"agree": 2, "disagree": 0}, "on_each_pair's_order": {"agree": 1, "disagree": 0}, "mean_difference": 0.0, "mean_absolute_difference_as_percent_of_the_mean_size": 1.1, "mean_absolute_difference_in_changes_between_members_as_percent_of_their_mean_size": 1.1}}}]}